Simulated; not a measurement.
{"material": "amorphous Al₈₄Ta₁₆ oxide", "family": "amorphous high-κ oxides", "design": {"base": "Al", "second": "Ta", "second_percent": 16, "third": null, "third_percent": 0, "fourth": null, "fourth_percent": 0, "nitrogen": 0}, "nominal_atomic_percent": {"Al": 31.58, "O": 62.41, "Ta": 6.02}, "method": "One cell of this glass, which learned potentials quenched from the melt and DFT then relaxed. One cell's values scatter about the glass's. Springs kept the hot anions from pairing. So fast a quench leaves more disorder than a real glass has, and the composition may really crystallise or unmix. VASP then calculated the cells in r²SCAN+rVV10 at one k-point, without spin. A cell counts as relaxed if no force is over 0.15 eV/Å. A learned potential proposes how the ions follow a strain or a field, and directions in which it slides are pinned. That can leave one cell's modulus a fifth too high. The moduli are Voigt's averages, an upper bound. Neighbours are counted within 1.32 times the cation's usual distance to its three nearest anions, and their means are over the cations. The mean bond length averages each kind of bond's median. The formation energy is from the elements' crystals and molecules, whose runs had their own cutoff and k-meshes, with no correction. The electrons' responses are plain r²SCAN's. The spectrum is of independent electrons on a finer mesh, with the empty bands raised by HSE06's shift. Tauc's line is fitted where α is 30,000 to 200,000 per cm, and no gap is given where it ends well below the cells' lowest transitions. The index is at 633 nm, from ε∞ in a finite field, with that spectrum's dispersion.", "check_against_measurements": {"summary": "Against measurements on dense films and bulk glasses of oxides and oxynitrides, this method's mean error, and its root-mean-square error in a change, were: density 1% low and 5% (45 cases); Young's modulus 18% low and 21% (29 cases); index 1% high and 3% (34 cases); dielectric constant κ 3% low and 37% (76 cases); Tauc gap 13% low and 23% (31 cases, and 1 with no value). Over amorphous materials of all sorts, they were 1% high and 2% for 50 bond lengths, and 1% high and 13% for 53 coordination numbers. No formation energy or thermal conductivity was compared.", "properties": {"density": {"bar": "met", "least_change_taken_as_resolved": "12%"}, "Young's modulus": {"bar": "missed, with an error in a change of 21% (23% among films), against a bar of 11% and 64% for predicting no change", "least_change_taken_as_resolved": "26%"}, "refractive index": {"bar": "missed, with an error in a change of 4.1% among films, against a bar of 3.5% and 19% for predicting no change", "least_change_taken_as_resolved": "7%"}, "dielectric constant κ": {"bar": "missed, with an error in a change of 37% (45% among films), against a bar of 15% and 90% for predicting no change", "least_change_taken_as_resolved": "57%"}, "Tauc gap": {"bar": "missed, with an error in a change of 23%, against a bar of 9% and 39% for predicting no change", "least_change_taken_as_resolved": "26%"}, "mean bond length": {"bar": "missed, with an error in a change of 2.7% among films, against a bar of 2% and 22% for predicting no change", "least_change_taken_as_resolved": "4%"}, "mean coordination number": {"bar": "missed, with an error in a change of 13% (15% among films), against a bar of 10% and 69% for predicting no change", "least_change_taken_as_resolved": "17%"}}}, "atoms_in_the_cell": {"Al": 32, "O": 63, "Ta": 6}, "density_g_per_cm3": 4.458, "youngs_modulus_gpa": 151.383, "mean_coordination": 4.974, "mean_bond_length_angstrom": 1.851, "formation_energy_ev_per_atom": -3.184, "static_dielectric_constant": 12.1, "refractive_index": 1.793, "tauc_gap_ev": 5.16, "bulk_modulus_gpa": 112.502, "shear_modulus_gpa": 59.332, "electronic_dielectric_constant": 3.145, "hse06_gap_between_levels_at_gamma_ev": 4.484, "failures": [], "structure_from_the_learned_potential": {"cubic_cell_side_angstrom": 10.331, "positions_angstrom": {"Al": [[6.203, 8.189, 0.636], [10.007, 4.456, 1.938], [8.633, 2.108, 6.263], [1.129, 5.863, 9.983], [6.723, 2.199, 4.315], [1.554, 8.21, 3.063], [7.453, 9.822, 5.438], [4.868, 0.374, 9.158], [1.125, 3.07, 6.682], [4.943, 3.664, 2.952], [5.05, 9.231, 3.451], [8.047, 1.957, 1.898], [9.608, 8.247, 4.515], [2.753, 3.908, 1.273], [9.597, 1.549, 9.283], [7.637, 5.703, 0.025], [2.932, 10.053, 7.275], [1.926, 1.917, 9.395], [4.534, 6.036, 0.077], [3.685, 6.367, 3.056], [4.214, 3.33, 8.772], [9.92, 6.05, 7.401], [9.598, 7.482, 1.198], [6.557, 7.116, 4.34], [2.009, 7.386, 5.681], [7.788, 9.607, 2.421], [0.681, 8.482, 8.433], [5.225, 8.475, 6.68], [0.604, 0.092, 5.75], [0.458, 0.774, 1.839], [7.181, 2.697, 9.139], [3.136, 6.989, 7.95]], "O": [[1.23, 4.76, 1.111], [10.155, 7.794, 2.821], [7.823, 8.478, 3.944], [2.263, 6.779, 4.07], [3.994, 5.144, 1.604], [8.112, 8.359, 0.86], [9.161, 0.225, 1.932], [2.818, 6.107, 9.532], [0.614, 7.619, 0.008], [3.323, 8.358, 6.43], [3.732, 10.323, 3.383], [3.109, 0.986, 8.572], [1.326, 7.058, 7.358], [3.017, 3.123, 10.09], [7.316, 6.965, 9.066], [4.735, 9.934, 7.58], [1.273, 1.341, 3.305], [5.034, 7.437, 3.464], [9.268, 9.784, 5.399], [7.199, 9.09, 7.087], [0.652, 2.416, 8.329], [6.088, 9.277, 2.036], [6.094, 6.92, 6.025], [4.94, 7.165, 8.049], [3.928, 0.012, 0.388], [10.233, 4.901, 3.584], [1.078, 9.807, 7.334], [5.562, 4.199, 6.751], [8.393, 2.148, 7.986], [4.905, 2.546, 4.537], [4.485, 7.84, 0.253], [9.435, 7.762, 8.069], [5.739, 9.318, 5.067], [2.788, 7.543, 1.944], [9.346, 10.097, 9.074], [7.595, 5.786, 3.992], [7.26, 0.881, 3.21], [10.254, 5.307, 8.945], [3.045, 3.393, 7.42], [0.083, 4.498, 6.374], [9.534, 2.83, 2.049], [9.048, 5.754, 1.105], [9.768, 6.829, 5.529], [0.713, 1.356, 0.2], [2.487, 8.669, 8.938], [1.11, 8.847, 4.745], [7.207, 1.191, 5.753], [8.112, 5.514, 6.921], [3.402, 2.831, 2.489], [2.48, 0.689, 5.735], [4.979, 4.882, 9.118], [7.353, 4.422, 9.222], [8.087, 3.304, 5.031], [3.207, 5.854, 6.381], [8.082, 1.929, 0.098], [6.226, 6.327, 0.87], [5.512, 2.096, 9.044], [0.014, 1.792, 5.922], [2.33, 3.251, 5.117], [6.366, 9.564, 9.668], [6.58, 3.141, 2.594], [4.411, 4.989, 4.04], [1.508, 9.595, 1.776]], "Ta": [[9.028, 5.036, 4.94], [3.874, 4.233, 5.803], [2.853, 8.873, 0.482], [6.365, 5.732, 7.662], [7.967, 8.857, 8.75], [2.925, 1.542, 4.065]]}}, "structure_relaxed_by_dft": {"cubic_cell_side_angstrom": 10.327, "positions_angstrom": {"Al": [[6.2, 8.185, 0.632], [10.0, 4.453, 1.937], [8.628, 2.098, 6.249], [1.128, 5.859, 9.976], [6.717, 2.192, 4.309], [1.561, 8.226, 3.058], [7.449, 9.811, 5.444], [4.867, 0.38, 9.148], [1.123, 3.062, 6.668], [4.939, 3.663, 2.956], [5.046, 9.219, 3.45], [8.049, 1.946, 1.896], [9.612, 8.246, 4.509], [2.747, 3.911, 1.27], [9.602, 1.544, 9.275], [7.629, 5.695, 0.031], [2.929, 10.049, 7.273], [1.928, 1.928, 9.382], [4.524, 6.043, 0.082], [3.682, 6.368, 3.064], [4.224, 3.343, 8.772], [9.918, 6.041, 7.404], [9.594, 7.479, 1.2], [6.563, 7.106, 4.333], [1.987, 7.382, 5.682], [7.784, 9.601, 2.422], [0.661, 8.497, 8.443], [5.224, 8.473, 6.675], [0.607, 0.095, 5.744], [0.45, 0.794, 1.838], [7.187, 2.693, 9.132], [3.125, 6.999, 7.95]], "O": [[1.226, 4.766, 1.111], [10.158, 7.799, 2.819], [7.825, 8.467, 3.945], [2.257, 6.783, 4.069], [3.98, 5.155, 1.607], [8.109, 8.358, 0.848], [9.157, 0.223, 1.93], [2.815, 6.106, 9.527], [0.605, 7.605, 0.008], [3.313, 8.35, 6.432], [3.726, 10.311, 3.384], [3.102, 0.976, 8.576], [1.316, 7.062, 7.365], [3.02, 3.13, 10.083], [7.297, 6.962, 9.069], [4.737, 9.933, 7.569], [1.268, 1.338, 3.308], [5.041, 7.426, 3.465], [9.263, 9.774, 5.402], [7.195, 9.066, 7.086], [0.652, 2.407, 8.311], [6.087, 9.26, 2.04], [6.094, 6.907, 6.017], [4.933, 7.167, 8.036], [3.957, 0.032, 0.395], [10.243, 4.894, 3.582], [1.078, 9.798, 7.323], [5.56, 4.191, 6.766], [8.388, 2.125, 7.977], [4.896, 2.541, 4.533], [4.486, 7.845, 0.232], [9.421, 7.744, 8.073], [5.74, 9.302, 5.064], [2.814, 7.573, 1.954], [9.388, 10.075, 9.069], [7.601, 5.78, 3.982], [7.252, 0.875, 3.201], [10.244, 5.293, 8.949], [3.052, 3.385, 7.425], [0.089, 4.497, 6.377], [9.542, 2.818, 2.049], [9.037, 5.754, 1.116], [9.789, 6.828, 5.523], [0.715, 1.374, 0.197], [2.485, 8.672, 8.94], [1.111, 8.859, 4.738], [7.2, 1.184, 5.744], [8.117, 5.515, 6.909], [3.391, 2.84, 2.493], [2.484, 0.691, 5.738], [4.982, 4.893, 9.126], [7.356, 4.417, 9.219], [8.081, 3.299, 5.028], [3.198, 5.851, 6.391], [8.085, 1.919, 0.093], [6.219, 6.325, 0.872], [5.513, 2.103, 9.035], [0.012, 1.789, 5.903], [2.32, 3.247, 5.125], [6.362, 9.567, 9.659], [6.576, 3.136, 2.596], [4.396, 4.986, 4.043], [1.502, 9.603, 1.769]], "Ta": [[9.033, 5.034, 4.945], [3.872, 4.231, 5.812], [2.866, 8.898, 0.484], [6.359, 5.741, 7.663], [7.973, 8.855, 8.756], [2.926, 1.548, 4.064]]}}, "run_times": ["melt and quench on the learned potential PET-MAD-S 1.6 (with VASP's single points, to correct its pressure), 6 runs (101 atoms): 4,633 to 6,693 s each on 4 vCPUs (AMD EPYC).", "r²SCAN+rVV10 relaxation in VASP, 6 runs (101 atoms): 295 to 551 s each on 16 vCPUs (AMD EPYC).", "r²SCAN response to a field in VASP, 4 runs (101 atoms): 773 to 1,557 s each on 16 vCPUs (AMD EPYC, Intel Xeon).", "r²SCAN+rVV10 force constants in VASP, 4 runs (101 atoms): 485 to 791 s each on 16 vCPUs (AMD EPYC).", "r²SCAN+rVV10 elastic constants in VASP, 6 runs (101 atoms): 489 to 1,296 s each on 16 vCPUs (AMD EPYC, Intel Xeon).", "HSE06 levels in VASP, 4 runs (101 atoms): 134 to 227 s each on 16 vCPUs (AMD EPYC, Intel Xeon).", "r²SCAN optical spectrum in VASP, 4 runs (101 atoms): 430 to 636 s each on 16 vCPUs (AMD EPYC)."]}